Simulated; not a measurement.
{"material": "amorphous Ga₀.₆Al₀.₄O₁.₅ on 4H-SiC", "family": "amorphous insulators on GaN and silicon carbide", "design": {"channel": "4H-SiC", "host": "Ga", "guest": "Al", "share": 0.4, "nitrogen": 0}, "what": "one cell of amorphous Ga₀.₆Al₀.₄O₁.₅", "formula": "Al20Ga30O75", "method": "Quenched from the melt with the learned potential PET-MAD, which also gave the vibrations, and relaxed with its cell in r²SCAN (our DFT code). The gap with vibrations is from one snapshot, so its difference from the gap at rest is noisy. A gap is at Γ. It passes over one filled level for every 20 anions, and up to as many empty ones that are spread over fewer than ten atoms. The optical permittivity is from r²SCAN in VASP.", "check_against_measurements": {"summary": "Barriers for holes were compared with 18 photoemission values from three groups, mostly of simple oxides on GaN. A change of insulator within one group's values was 0.63 eV off, against 1.03 eV for predicting no change, but among the metal oxides alone it was hardly better than predicting no change. Barriers for electrons failed the same check (1.6 eV off, no better than no change), and oxynitrides, the interface's own dipole and the other properties are unchecked.", "properties": {"barrier for holes": {"bar": "missed, with an error in a change of 0.63 eV, where 0.5 was allowed and predicting no change gives 1.03", "least_change_taken_as_resolved": "0.65 eV"}}, "failed": {"barrier for electrons": "an error in a change of 1.63 eV, against a bar of 0.50 and 1.60 for predicting no change"}}, "known_limit": "Against 12 measured cases on GaN and SiC, ten of this method's conduction edges were within about 0.8 eV, as often high as low. MgO's was about 3 eV too low, and that of an oxide of Al and Ti 1.5 eV too high. So a change in the barrier for electrons between insulators was no better than predicting none.", "caveats": ["By our own rule, a cell is partly crystallised if its cations' strongest Bragg peak is over half a perfect crystal's. Glassy ones have 0.15 to 0.4 of it, and some lie between.", "The hybrid's gaps of these glasses can miss those of real films by about 2 eV either way. Silica's is 9.9 eV against a measured 8.9 (Afanas'ev and Stesmans, 2000), and MgO's barriers on GaN are 2.3 eV for holes and 0.1 for electrons, against a measured 1.2 and 2.8 (Supardan and colleagues, 2019)."], "quench_ps": 13.8, "partly_crystallised": false, "density_g_cm3": 4.244, "optical_permittivity_zz": 3.131, "gap_ev": {"r2scan": 2.933, "hse06": 4.081, "dielectric_dependent_pbe0": 5.522, "dielectric_dependent_pbe0_with_vibrations": 5.286}, "cations": {"Al": {"anions_around": 4.35, "median_bond_angstrom": 1.791}, "Ga": {"anions_around": 4.433, "median_bond_angstrom": 1.87}}, "largest_force_left_ev_angstrom": 0.047, "structure_from_learned_potential": {"lattice_angstrom": [[11.476, 0.0, 0.0], [0.0, 11.476, 0.0], [0.0, 0.0, 11.476]], "sites_fractional": [["O", 0.0132, 0.6965, 0.3412], ["O", 0.7275, 0.3649, 0.0433], ["Ga", 0.44, 0.974, 0.9263], ["O", 0.4202, 0.1353, 0.8927], ["Ga", 0.6553, 0.7587, 0.8346], ["O", 0.4392, 0.4379, 0.6781], ["O", 0.5799, 0.348, 0.8184], ["Al", 0.8578, 0.2359, 0.4533], ["Al", 0.141, 0.1913, 0.7167], ["O", 0.3139, 0.7152, 0.726], ["O", 0.1978, 0.9544, 0.6332], ["O", 0.1897, 0.4833, 0.6399], ["Ga", 0.8912, 0.7836, 0.3078], ["Al", 0.2947, 0.4252, 0.7333], ["O", 0.7841, 0.3735, 0.4976], ["Al", 0.6094, 0.4477, 0.1002], ["O", 0.0376, 0.1577, 0.2253], ["Ga", 0.2785, 0.8257, 0.6014], ["O", 0.3119, 0.8298, 0.4225], ["Al", 0.2801, 0.198, 0.9175], ["O", 0.0037, 0.508, 0.5435], ["O", 0.3398, 0.5139, 0.8506], ["O", 0.1968, 0.2544, 0.5835], ["Ga", 0.6409, 0.8787, 0.4094], ["O", 0.0055, 0.296, 0.4643], ["O", 0.5555, 0.6302, 0.7725], ["Al", 0.0962, 0.6076, 0.6202], ["O", 0.2914, 0.9347, 0.9781], ["O", 0.7867, 0.8078, 0.435], ["O", 0.0846, 0.4209, 0.2451], ["O", 0.7757, 0.7394, 0.2025], ["Al", 0.083, 0.373, 0.5799], ["Ga", 0.2069, 0.7026, 0.0713], ["O", 0.3653, 0.7017, 0.9947], ["O", 0.0426, 0.3194, 0.7225], ["O", 0.1665, 0.5537, 0.1017], ["Al", 0.2967, 0.2246, 0.4713], ["Ga", 0.0267, 0.1826, 0.0672], ["O", 0.1195, 0.9413, 0.3851], ["O", 0.0313, 0.0212, 0.023], ["Ga", 0.2996, 0.1718, 0.2043], ["O", 0.5732, 0.7344, 0.3859], ["Ga", 0.6755, 0.6479, 0.2955], ["Ga", 0.9613, 0.3546, 0.8528], ["O", 0.8162, 0.6978, 0.8535], ["O", 0.6332, 0.9803, 0.5296], ["Ga", 0.8516, 0.5185, 0.495], ["O", 0.6262, 0.2108, 0.417], ["Ga", 0.7896, 0.0847, 0.9377], ["O", 0.3769, 0.3512, 0.4461], ["Ga", 0.1539, 0.7595, 0.3779], ["O", 0.3719, 0.435, 0.2151], ["Al", 0.9214, 0.9253, 0.0793], ["Ga", 0.4071, 0.7069, 0.3609], ["O", 0.5341, 0.5091, 0.9818], ["O", 0.8882, 0.0923, 0.4128], ["O", 0.796, 0.178, 0.5982], ["O", 0.0275, 0.3413, 0.0005], ["O", 0.2633, 0.2937, 0.8006], ["O", 0.8176, 0.2954, 0.2927], ["O", 0.8344, 0.4506, 0.8169], ["Ga", 0.0047, 0.7456, 0.8691], ["Ga", 0.1467, 0.9711, 0.9193], ["O", 0.4225, 0.6222, 0.5161], ["O", 0.3156, 0.0146, 0.2369], ["O", 0.5422, 0.899, 0.8313], ["Al", 0.2947, 0.659, 0.8643], ["Ga", 0.2751, 0.9868, 0.3938], ["O", 0.8211, 0.0107, 0.8029], ["O", 0.6112, 0.3585, 0.2263], ["O", 0.1551, 0.6978, 0.9186], ["Ga", 0.3487, 0.8858, 0.1454], ["Ga", 0.4635, 0.6922, 0.6552], ["O", 0.9389, 0.8535, 0.6182], ["Al", 0.4667, 0.3628, 0.3085], ["Ga", 0.5664, 0.9382, 0.673], ["Al", 0.8576, 0.5884, 0.7545], ["O", 0.5638, 0.4511, 0.4076], ["O", 0.4366, 0.7556, 0.2009], ["O", 0.9275, 0.9214, 0.2306], ["O", 0.0619, 0.8854, 0.8162], ["Ga", 0.9984, 0.0295, 0.327], ["O", 0.9434, 0.7873, 0.0171], ["O", 0.81, 0.6271, 0.6112], ["Al", 0.8094, 0.7879, 0.591], ["Ga", 0.6478, 0.1386, 0.5558], ["O", 0.36, 0.0889, 0.4755], ["Al", 0.7023, 0.388, 0.3616], ["Ga", 0.0207, 0.4796, 0.1035], ["O", 0.2187, 0.2253, 0.3366], ["O", 0.0094, 0.6271, 0.7511], ["O", 0.4486, 0.846, 0.6091], ["Ga", 0.641, 0.9805, 0.1318], ["O", 0.1556, 0.725, 0.5467], ["O", 0.8619, 0.1721, 0.0627], ["O", 0.4956, 0.9503, 0.0737], ["O", 0.7753, 0.539, 0.3536], ["O", 0.5978, 0.5812, 0.1752], ["O", 0.8566, 0.2315, 0.8359], ["O", 0.2307, 0.2023, 0.0629], ["O", 0.6843, 0.8156, 0.6814], ["Al", 0.5712, 0.133, 0.2969], ["Al", 0.8736, 0.1236, 0.717], ["Al", 0.5002, 0.4895, 0.8301], ["O", 0.2004, 0.8168, 0.174], ["Ga", 0.0689, 0.2826, 0.3197], ["O", 0.2596, 0.6292, 0.3348], ["O", 0.6553, 0.1684, 0.9196], ["O", 0.1727, 0.1117, 0.8488], ["O", 0.4442, 0.2114, 0.2615], ["O", 0.5577, 0.1144, 0.6891], ["O", 0.5963, 0.9753, 0.2914], ["O", 0.8924, 0.5528, 0.0578], ["Al", 0.7598, 0.252, 0.154], ["Al", 0.05, 0.94, 0.6677], ["O", 0.0195, 0.0938, 0.6791], ["O", 0.6565, 0.1387, 0.1681], ["Al", 0.5446, 0.1936, 0.8198], ["Ga", 0.727, 0.3278, 0.8868], ["Ga", 0.5077, 0.6686, 0.0689], ["Ga", 0.8082, 0.6886, 0.0422], ["Ga", 0.2343, 0.5018, 0.2412], ["Ga", 0.4569, 0.4661, 0.5238], ["O", 0.6472, 0.7302, 0.9961], ["O", 0.7712, 0.9544, 0.0428]]}, "structure_after_r2scan": {"lattice_angstrom": [[11.229, 0.116, 0.102], [0.116, 11.658, -0.036], [0.102, -0.036, 11.452]], "sites_fractional": [["O", 0.015, 0.696, 0.3361], ["O", 0.7294, 0.3648, 0.0419], ["Ga", 0.4399, 0.9745, 0.9333], ["O", 0.4182, 0.133, 0.9018], ["Ga", 0.655, 0.7578, 0.8347], ["O", 0.4441, 0.4385, 0.6761], ["O", 0.5741, 0.3449, 0.8223], ["Al", 0.8511, 0.2393, 0.4588], ["Al", 0.1413, 0.1911, 0.7156], ["O", 0.3136, 0.7129, 0.7243], ["O", 0.2009, 0.9508, 0.6168], ["O", 0.195, 0.4777, 0.6364], ["Ga", 0.8933, 0.7877, 0.3065], ["Al", 0.2975, 0.4228, 0.7351], ["O", 0.7788, 0.3796, 0.4974], ["Al", 0.6092, 0.4499, 0.0994], ["O", 0.0347, 0.1577, 0.2286], ["Ga", 0.2784, 0.8164, 0.5957], ["O", 0.3124, 0.8283, 0.4167], ["Al", 0.2759, 0.1987, 0.9199], ["O", 0.0084, 0.5049, 0.5392], ["O", 0.3387, 0.5147, 0.8498], ["O", 0.2011, 0.2513, 0.5843], ["Ga", 0.6374, 0.8779, 0.4137], ["O", 0.0027, 0.2935, 0.4689], ["O", 0.5585, 0.6289, 0.7725], ["Al", 0.1027, 0.6029, 0.6141], ["O", 0.2889, 0.9325, 0.9828], ["O", 0.7877, 0.8083, 0.436], ["O", 0.0837, 0.4205, 0.2444], ["O", 0.7771, 0.7435, 0.2011], ["Al", 0.0852, 0.3706, 0.5796], ["Ga", 0.2031, 0.7028, 0.0728], ["O", 0.3641, 0.7002, 0.9942], ["O", 0.0441, 0.3197, 0.7231], ["O", 0.1669, 0.5543, 0.1004], ["Al", 0.3003, 0.224, 0.4674], ["Ga", 0.0297, 0.1818, 0.0698], ["O", 0.1122, 0.9434, 0.3877], ["O", 0.0305, 0.021, 0.0231], ["Ga", 0.2945, 0.166, 0.2072], ["O", 0.5749, 0.7349, 0.3855], ["Ga", 0.6797, 0.6503, 0.2918], ["Ga", 0.961, 0.3579, 0.8552], ["O", 0.8231, 0.7012, 0.8505], ["O", 0.6347, 0.9794, 0.5343], ["Ga", 0.8533, 0.5193, 0.4938], ["O", 0.6189, 0.2078, 0.4232], ["Ga", 0.7917, 0.0871, 0.9417], ["O", 0.3765, 0.351, 0.4439], ["Ga", 0.1578, 0.7579, 0.3673], ["O", 0.3766, 0.4306, 0.2067], ["Al", 0.9222, 0.9257, 0.0805], ["Ga", 0.4105, 0.7042, 0.3585], ["O", 0.5366, 0.5122, 0.9805], ["O", 0.8763, 0.0968, 0.4148], ["O", 0.7894, 0.1858, 0.604], ["O", 0.0288, 0.3421, 0.0009], ["O", 0.2669, 0.2944, 0.8044], ["O", 0.8216, 0.2989, 0.2931], ["O", 0.8339, 0.4545, 0.8154], ["Ga", 0.0041, 0.75, 0.8623], ["Ga", 0.1464, 0.9716, 0.9163], ["O", 0.4242, 0.6215, 0.5153], ["O", 0.3079, 0.0126, 0.242], ["O", 0.5382, 0.8953, 0.8334], ["Al", 0.2943, 0.6591, 0.8637], ["Ga", 0.2688, 0.9857, 0.4045], ["O", 0.8219, 0.0171, 0.8032], ["O", 0.6164, 0.3567, 0.2229], ["O", 0.1524, 0.7, 0.9201], ["Ga", 0.3453, 0.8855, 0.1507], ["Ga", 0.4685, 0.6901, 0.6532], ["O", 0.9407, 0.855, 0.6178], ["Al", 0.4676, 0.3593, 0.3049], ["Ga", 0.5637, 0.9358, 0.6759], ["Al", 0.8626, 0.5885, 0.7527], ["O", 0.5615, 0.4529, 0.4003], ["O", 0.439, 0.7568, 0.1991], ["O", 0.9242, 0.9248, 0.232], ["O", 0.0674, 0.8866, 0.8099], ["Ga", 0.9916, 0.0333, 0.3291], ["O", 0.9452, 0.7904, 0.0161], ["O", 0.8135, 0.629, 0.6103], ["Al", 0.8129, 0.7871, 0.5903], ["Ga", 0.643, 0.1355, 0.5601], ["O", 0.366, 0.089, 0.4684], ["Al", 0.7065, 0.3974, 0.3572], ["Ga", 0.0214, 0.4783, 0.1019], ["O", 0.2154, 0.2286, 0.3379], ["O", 0.0163, 0.627, 0.7465], ["O", 0.4513, 0.8413, 0.6064], ["Ga", 0.6411, 0.9825, 0.1377], ["O", 0.1586, 0.7182, 0.539], ["O", 0.8622, 0.1748, 0.0638], ["O", 0.4947, 0.9525, 0.0796], ["O", 0.7798, 0.5413, 0.3511], ["O", 0.6005, 0.581, 0.1753], ["O", 0.8582, 0.2355, 0.8361], ["O", 0.2208, 0.1974, 0.0657], ["O", 0.6849, 0.8137, 0.6826], ["Al", 0.5662, 0.1281, 0.3058], ["Al", 0.8721, 0.1286, 0.7181], ["Al", 0.502, 0.4901, 0.8292], ["O", 0.1971, 0.8113, 0.1825], ["Ga", 0.0605, 0.2849, 0.3193], ["O", 0.2659, 0.6246, 0.33], ["O", 0.6537, 0.1703, 0.9248], ["O", 0.1733, 0.1117, 0.8466], ["O", 0.4425, 0.2102, 0.2586], ["O", 0.5526, 0.1106, 0.696], ["O", 0.5917, 0.9733, 0.2969], ["O", 0.8918, 0.5546, 0.0567], ["Al", 0.7546, 0.2539, 0.1574], ["Al", 0.0514, 0.9426, 0.6625], ["O", 0.0209, 0.0951, 0.6762], ["O", 0.6592, 0.1362, 0.1787], ["Al", 0.5414, 0.1924, 0.8255], ["Ga", 0.7244, 0.3261, 0.8874], ["Ga", 0.5087, 0.6687, 0.0681], ["Ga", 0.8116, 0.6916, 0.0415], ["Ga", 0.2364, 0.4995, 0.2369], ["Ga", 0.4544, 0.466, 0.5208], ["O", 0.6487, 0.7307, 0.9955], ["O", 0.7713, 0.9574, 0.0426]]}, "run_times": ["r²SCAN and HSE06 on the channel's crystal in our DFT code (8 atoms): 8 s on 16 vCPUs (Intel Xeon).", "melt, quench and vibrations of the glass with PET-MAD, 6 runs (125 atoms): 1,431 to 3,516 s each on 4 vCPUs (AMD EPYC, Intel Xeon).", "r²SCAN relaxation of the glass in our DFT code, 6 runs (125 atoms): 185 to 654 s each on 16 vCPUs (AMD EPYC, Intel Xeon).", "levels of the glass in our DFT code, once with HSE06 and twice with dielectric-dependent PBE0, 6 runs (125 atoms): 289 to 630 s each on 16 vCPUs (AMD EPYC, Intel Xeon).", "melt and quench of the insulator on the channel with PET-MAD, 10 runs (295 atoms): 761 to 2,225 s each on 16 vCPUs (AMD EPYC, Intel Xeon).", "r²SCAN relaxation of the stack in our DFT code, 10 runs (391 atoms): 231 to 528 s each on 16 vCPUs (Intel Xeon)."]}